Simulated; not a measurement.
{"formula": "YAm6O12", "space_group": "R-3", "property": "Bader charges", "method": {"name": "r²SCAN, with Bader's analysis of the density", "program": "our DFT code", "known_error": "In our tests on over 100 crystals, our DFT code's and VASP's mean charges of an element differed by 0.01 e in the median, and by about 0.3 e at most, in perchlorates, where our DFT code's match a calculation with all the electrons."}, "notes": ["Sites are numbered by element in the order of the structure's list, and are given only where an element's atoms differ by 0.05 e or more.", "A Bader charge is not an oxidation state: in a salt it's usually smaller, and in an alloy it also counts how the atoms share the space.", "Our own script averages the atoms' charges, and gives any maximum of the density on a bond between two like atoms of a non-metal or metalloid to those atoms.", "Electrons between the atoms, as in an electride, count as an atom's unless the density has a maximum there.", "The values leave out spin–orbit coupling.", "The remaining notes are on the crystal's structure and ground state.", "Nearly all the compounds of Am from which the hull is built are copies of like elements' compounds, so a missing competing phase is likelier than usual.", "A partly filled 5f shell has several states in r²SCAN, and a calculation can end in one that is up to 0.1 eV per atom above the lowest, with another gap and another ranking of the magnetic orders. In our tests against measurement, r²SCAN bound trivalent americium too weakly, by about 0.8 eV for each Am atom, and tetravalent by 0.4. So it can make americium divalent where it really isn't.", "r²SCAN can give a metal moments that are too large, or that the real one lacks, and can choose the wrong order."], "caution": "The crystal's structure or ground state is in some doubt; see the notes after the results.", "values": {"mean_charges_e": {"Y": 2.22, "Am": 2.21, "O": -1.29}, "charges_of_unlike_sites_e": {"O1": -1.26, "O2": -1.32}, "mean_basin_volumes_Å3": {"Y": 12.7, "Am": 16.9, "O": 13.8}}, "structure": {"cell": {"a": 10.146, "c": 9.425}, "sites": [["Y", "3a", 0, 0, 0], ["Am", "18f", 0.0479, 0.2558, 0.6567], ["O", "18f", 0.034, 0.223, 0.4002], ["O", "18f", 0.0402, 0.215, 0.8923]], "relaxed_in": "r²SCAN", "starting_structure": "a guess, made by putting other elements into another crystal's structure, with its cell estimated from like compounds, by learned potentials and a fit to DFT's volumes"}, "ground_state": {"method": "r²SCAN", "program": "our DFT code", "energy_above_hull_meV_per_atom": 14, "magnetic_order": "ferromagnetic"}, "notes_on_the_results": {"notes": ["The remaining notes are on the crystal's structure and ground state.", "The ground state's moments on americium are the spins alone, without the orbital moments that spin–orbit coupling brings. The real moments on americium, and their order, may be quite different, or they may vanish.", "r²SCAN puts the filled 5f levels of americium too high and the empty ones too low, which can close a gap, and then makes its magnetic order unreliable. Such salts are usually insulators, so the real crystal may well have a gap."]}, "run_times": {"this_property": ["Our DFT code, r²SCAN single point with Bader charges (19 atoms, 325 k-points, spin-polarised): 35 s on 16 vCPUs (AMD EPYC)."]}}